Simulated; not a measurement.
{"formula": "NbFe2", "space_group": "P6_3/mmc", "property": "relaxed structure and ground state", "method": {"name": "r²SCAN", "program": "ABINIT 10.8.3", "in_general": "The crystal is relaxed with density functional theory in ABINIT, a plane-wave PAW code, using r²SCAN, a meta-GGA functional, with spin. DFT starts from a learned potential's guess (PET-MAD or PET-OMat) where that lies near the starting structure, and from the starting structure too where the guess goes far. A few collinear magnetic orders are tried wherever a moment survives, and the relaxation keeps the starting symmetry unless such an order lowers it. All this is at 0 K, for perfectly ordered crystals, without zero-point energy, spin–orbit coupling, a Hubbard U or long-range dispersion forces. ABINIT's PAW files are the JTH set, which was made with PBE.", "caveats": ["In our tests r²SCAN made most magnetic metals' net moments too large, a few by over half. A weak moment can be several times too large, and even a large one may not be real.", "r²SCAN puts the magnetic metals Cr, Fe and Co too low in energy beside many of their compounds, so one that has been made can seem unstable, most of all where that element is among its competing phases. In our tests, the formation energies of CoSb, Co₂P, Zr₂Co, HfCo₂, FeGe, FeSi and Cr₃Si lay about 0.1 to 0.2 eV per atom above measured ones, but those of Pt's alloys with Cr or Fe (CrPt₃, FePt, FePt₃ and Fe₃Pt) lay about as far below."]}, "notes": ["r²SCAN puts the magnetic metals Cr, Fe and Co too low in energy beside many of their compounds, so one that has been made can seem unstable, most of all where that element is among its competing phases. In our tests, the formation energies of CoSb, Co₂P, Zr₂Co, HfCo₂, FeGe, FeSi and Cr₃Si lay about 0.1 to 0.2 eV per atom above measured ones, but those of Pt's alloys with Cr or Fe (CrPt₃, FePt, FePt₃ and Fe₃Pt) lay about as far below.", "In our tests r²SCAN made most magnetic metals' net moments too large, a few by over half. A weak moment can be several times too large, and even a large one may not be real."], "structure": {"cell": {"a": 4.884, "c": 7.949}, "sites": [["Nb", "4f", "1/3", "2/3", 0.0571], ["Fe", "2a", 0, 0, 0], ["Fe", "6h", 0.8311, 0.6622, 0.25]], "relaxed_in": "r²SCAN", "starting_structure": "a calculated one from the Materials Project", "before_relaxation": {"space_group": "P6_3/mmc", "cell": {"a": 4.777, "c": 8.078}, "sites": [["Nb", "4f", "1/3", "2/3", 0.0669], ["Fe", "2a", 0, 0, 0], ["Fe", "6h", 0.8297, 0.6594, 0.25]]}}, "values": {"volume_Å3_per_atom": 13.69, "density_g_per_cm3": 8.27, "formation_energy_eV_per_atom": -0.03, "band_gap_eV": 0.0, "magnetic_order": "ferromagnetic", "net_spin_moment_μB_per_formula_unit": 4.45, "largest_atomic_spin_moment_μB": 2.61}, "notes_on_the_results": {"notes": ["Relaxed NbFe₂: space group P6_3/mmc, 12 atoms in the primitive cell, 13.69 Å³ per atom, 8.27 g/cm³", "Neighbours: Nb has 12 Fe (3 at 2.81, 3 at 2.86 and 6 at 2.88 Å) and 4 Nb (3 at 2.96 and 1 at 3.07 Å). Fe1 has 6 Fe at 2.45 Å and 6 Nb at 2.86 Å [icosahedron]. Fe2 has 6 Fe (2 at 2.41, 2 at 2.45 and 2 at 2.47 Å) and 6 Nb (2 at 2.81 and 4 at 2.88 Å) [icosahedron].", "Formation energy: −0.030 eV per atom, from bcc Nb (space group Im-3m) and ferromagnetic bcc Fe (space group Im-3m).", "Magnetism: ferromagnetic, with a net moment of 4.45 μB per formula unit (μ₀M = 1.262 T). The moments within atomic spheres, whose radii are about 0.4 of each atom's shortest bond and so grow with it, are Nb −0.28, Fe1 2.61, Fe2 2.54 μB. The opposed moments on Nb are too small to count in the order's name, and over 0.5 μB they would make it ferrimagnetic.", "This is the lowest state found from ten collinear starts. On the structure relaxed from parallel spins, rougher runs with fewer k-points give the states these energies in meV per Fe, by the share of pairs that are opposed: parallel, 0; 2/3 of Fe2–Fe2 at 2.41 Å and none of Fe1–Fe2 at 2.45 Å, +35; none of Fe2–Fe2 at 2.41 Å and half of Fe1–Fe2 at 2.45 Å, +39. With each relaxed and with the full k-points, the best other state lies 27 meV per Fe higher. The list leaves out further states, from +177 up.", "Band gap (r²SCAN): none, so it is a metal. The density of states at the Fermi level, averaged over about 0.1 eV, is 0.87 per eV per atom. Its spin polarisation is 44%, in favour of the majority spin."]}, "run_times": {"this_calculation": ["ABINIT, r²SCAN single point, 15 runs: from 4.2 min (12 atoms, 196 k-points, light settings) to 7.1 h (24 atoms, 160 k-points, spin-polarised) on 16 vCPUs, summing to 25 h.", "The learned potential PET-OMat, finite-difference Hessian to precondition DFT's relaxation, 5 runs: from 8 s to 13 s (both of those: 24 atoms) on 4 vCPUs (AMD EPYC), summing to 47 s.", "ABINIT, r²SCAN relaxation, 3 runs (spin-polarised, 5 steps): from 40 min (12 atoms, 196 k-points) to 8.0 h (24 atoms, 60 k-points) on 16 vCPUs, summing to 10 h.", "ABINIT, r²SCAN relaxation, unfinished, 2 runs (24 atoms, spin-polarised): 8.0 h (60 k-points) and 8.0 h (160 k-points) on 16 vCPUs (AMD EPYC).", "ABINIT, r²SCAN single point, unfinished (24 atoms, 160 k-points, spin-polarised): 8.0 h on 16 vCPUs (AMD EPYC).", "ABINIT, r²SCAN single point with band energies (12 atoms, 320 k-points, bands at 88 k-points, spin-polarised): 26 min on 16 vCPUs (AMD EPYC).", "Together these used 961 vCPU-hours."]}}